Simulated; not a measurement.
{"formula": "YSbSe3", "space_group": "P2_1/m", "property": "point defect", "of": {"defect": "interstitial Sb"}, "method": {"name": "HSE06 supercell at one k-point, with the atoms held where r²SCAN+rVV10 left them after a search in PBEsol, and corrected for its size", "program": "VASP 6.6.1, with our DFT code for the band gap and the permittivities, and pydefect 0.10.1 for the correction"}, "notes": ["Charges from +3 to −1 were calculated, in a supercell of 50 atoms whose images lie 10.9 Å apart. There, at one mean-value k-point, away from Γ, VASP relaxed 20 defect structures with PBEsol, and then, with r²SCAN+rVV10, the best at each charge that the defect held. A relaxation stops, often at its first step in the second functional, once it is predicted to gain under 4 meV more in the first or 8 meV in the second, and that gain is counted. One that runs out of steps may have up to 50 meV left. The size correction (after Kumagai and Oba) uses a static permittivity of 8 to 28 by axis.", "The search stops at a charge of +3, though the defect has more electrons to lose. So a level may be missing where the Fermi level is low.", "The remaining notes are on the crystal's structure and ground state.", "Without spin–orbit coupling, a narrow gap in r²SCAN+rVV10 of a compound of Sb, Te, Hg or Tl can be too wide as well as too narrow."], "caution": "Some of these results are doubtful; see the notes after them.", "values": {"host_band_gap_eV": 1.33, "stable_charges": [3, 0, -1], "further_charges_may_be_stable": true, "transition_levels": [{"charges": "+3/0", "above_valence_band_eV": 0.68, "below_conduction_band_eV": 0.66}, {"charges": "0/-1", "above_valence_band_eV": 0.87, "below_conduction_band_eV": 0.46}]}, "structure": {"cell": {"a": 7.237, "b": 4.044, "c": 9.69, "beta": 90.37}, "sites": [["Y", "2e", 0.0745, 0.25, 0.1839], ["Sb", "2e", 0.4128, 0.25, 0.7979], ["Se", "2e", 0.1, 0.25, 0.6569], ["Se", "2e", 0.4211, 0.25, 0.3424], ["Se", "2e", 0.7718, 0.25, 0.9921]], "relaxed_in": "r²SCAN+rVV10", "starting_structure": "a calculated one from the Alexandria database"}, "ground_state": {"method": "r²SCAN+rVV10", "program": "our DFT code", "energy_above_hull_meV_per_atom": 30, "magnetic_order": "none"}, "notes_on_the_results": {"notes": ["VASP then ran HSE06 on five of the defect's structures and on the perfect cell, with the atoms held. Those are the states that were stable in r²SCAN or might become so, and the hybrid hasn't tested any other charge. The valence-band top is the perfect cell's highest level, moved by r²SCAN's step from its k-point to the true top, and the gap of 1.3 eV is HSE06's by our DFT code. These values leave out spin–orbit coupling, which narrows the ground state's gap by 0.05 eV.", "As the Fermi level rises through the gap, the defect's charge goes from +3 to 0, then −1. (+3/0) lies 0.68 eV above the valence-band top and 0.66 eV below the conduction-band bottom. It takes more than one electron at once (negative U), and there the charge +2 lies 0.36 eV higher and +1 lies 0.01 eV higher. (0/−1) lies 0.87 eV above the valence-band top and 0.46 eV below the conduction-band bottom.", "Counting from the valence-band top, the study from r²SCAN+rVV10's energies, in the same gap, has (+3/0) at 0.67 eV; (0/−1) at 0.89 eV.", "At a charge of +3, it has 6 Se at 2.76 to 2.99 Å, and one Y atom has moved 3.9 Å away from it. At a charge of 0, with one unpaired electron and 42% of the atoms' spin on one Sb, it has 3 Se at 2.60 to 3.10 Å and 1 Sb at 2.86 Å, and one Se atom has moved 1.3 Å away from it. At a charge of −1, it has 2 Se at 2.61 to 3.08 Å, 1 Sb at 2.79 Å and 1 Y at 3.16 Å, and one Se atom has moved 1.4 Å away from it.", "Each charge's spin was chosen at a k-point that splits degenerate levels, and in PBEsol unless another came close there, so a higher one may be the true one. Only its likeliest places were calculated, so a lower one may have been missed. At a charge of +3 it has pushed one Y so far that it may have taken that atom's site, and left that atom as the interstitial. The two may then cost less apart. Only the nearest neighbours are listed, so longer bonds may be left out."], "on_the_method": {"known_error": "This sort of defect wasn't checked systematically, but donors' levels deeper than 0.1 eV were 0.3 eV from measured ones on average, and anion vacancies' 0.5 eV."}}, "run_times": {"this_property": ["Our DFT code, r²SCAN single point, 2 runs (10 atoms): 13 s (36 k-points) and 20 s (140 k-points) on 4 vCPUs (AMD EPYC).", "Our DFT code, r²SCAN single point with band energies (10 atoms, 36 k-points, bands at 86 k-points): 12 s on 16 vCPUs (AMD EPYC).", "Our DFT code, r²SCAN single point with band energies, 2 runs (10 atoms, 36 k-points): 12 s (bands at 22 k-points) and 22 s (bands at 29 k-points) on 4 vCPUs (AMD EPYC).", "Our DFT code, HSE06 single point with band energies (10 atoms, 72 k-points, bands at 3 k-points): 4.0 min on 16 vCPUs (Intel Xeon).", "Our DFT code, r²SCAN single point with band energies (10 atoms, 72 k-points, bands at 4 k-points): 11 s on 4 vCPUs (Intel Xeon 6975P-C).", "Our DFT code, r²SCAN DFPT Γ-point phonons, permittivity and Born charges with their ground state (10 atoms, 96 k-points, further k-points of its own for the field's response): 68 s on 16 vCPUs (AMD EPYC).", "pydefect, finite-size charge corrections, 26 runs: 2 to 5 s each on 4 vCPUs, summing to 68 s.", "Its runs, timed or not, include those on the perfect crystal, and the semilocal search for the defect's structures."]}}